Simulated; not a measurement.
{"formula": "La2NHTe", "space_group": "I-4m2", "property": "effective masses", "method": {"name": "r²SCAN without spin–orbit coupling or phonons, as the bare bands' conductivity masses, averaged over each edge's carriers at 300 K", "program": "The DFT code and BoltzTraP2 26.3.1", "known_error": "In our tests against HSE06 with spin–orbit coupling, r²SCAN's mean masses were 8% off for the electrons of 12 semiconductors and 13% off for the holes of nine, which were mostly too light."}, "notes": ["A carrier's mass is the harmonic mean over directions.", "The distance to the next band is the least at one k-point, among the states within 0.1 eV of the edge.", "Spin–orbit coupling on its heavy atoms can change the masses markedly.", "Coordinates of k are in the reciprocal axes of the conventional cell.", "The remaining notes are on the crystal's structure and ground state.", "With spin–orbit coupling a gap in r²SCAN is usually too narrow, so it needn't be nearer the real one than the gap without."], "caution": "Some of these results are doubtful; see the notes after them.", "structure": {"cell": {"a": 4.05, "c": 13.44}, "sites": [["La", "4e", 0, 0, 0.3465], ["N", "2c", 0, 0.5, 0.25], ["H", "2d", 0, 0.5, 0.75], ["Te", "2a", 0, 0, 0]], "relaxed_in": "r²SCAN", "starting_structure": "a calculated one from the Alexandria database"}, "values": {"electron_mass_mₑ": 0.57, "electron_masses_by_direction_mₑ": {"in the ab plane": 0.51, "along c": 0.76}, "electron_density_of_states_mass_mₑ": 0.57, "effective_density_of_conduction_states_at_300_K_per_cm3": 1.1e+19, "conduction_bottom_at": "zone-boundary point k = (0, 0, 1)", "distance_to_the_next_conduction_band_eV": 1.55, "hole_mass_mₑ": 1.1, "hole_masses_by_direction_mₑ": {"in the ab plane": 0.76, "along c": 40}, "hole_density_of_states_mass_mₑ": 3.0, "effective_density_of_valence_states_at_300_K_per_cm3": 1.3e+20, "valence_top_at": "zone-boundary point k = (0.5, 0.5, 0.5)", "distance_to_the_next_valence_band_eV": 0.0}, "ground_state": {"method": "r²SCAN", "program": "dft", "energy_above_hull_meV_per_atom": 0, "magnetic_order": "none"}, "notes_on_the_results": {"notes": ["HSE06 puts the valence top at zone-boundary point k = (0, 0, 1), so the holes' masses may differ from these.", "The remaining notes are on the crystal's structure and ground state.", "Without spin–orbit coupling, a narrow gap in r²SCAN of a compound of Sb, Te, Hg or Tl can be too wide as well as too narrow."]}, "run_times": {"this_property": ["r²SCAN single point with band energies, 6 runs (5 atoms, 100 k-points): from 9 s (bands at 60 k-points) to 15 s (bands at 320 k-points) on 4 vCPUs (AMD EPYC), summing to 79 s.", "BoltzTraP2, band interpolation and Boltzmann transport (5 atoms, 3 bands, 809 irreducible k-points): 49 s on 4 vCPUs (AMD EPYC).", "Together these used 8.5 vCPU-minutes."]}}